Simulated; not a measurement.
{"formula": "KHC5O4S2", "space_group": "P2_1/c", "property": "refractive index and optical absorption", "method": {"name": "r²SCAN+rVV10 by independent particles, moved to HSE06's gap, without excitons, local fields, phonons or spin–orbit coupling", "program": "dft", "known_error": "In our tests on 54 crystals with direct gaps over 1.2 eV, it missed the refractive index measured below the gap by 3% on average, while Abbe numbers were about a quarter too high, and absorption near the edge was often only half the measured."}, "notes": ["Local fields, which are strong in a molecule or a molecular ion, would lower the index most along its bonds, and can halve the birefringence, though they hardly changed a carbonate's.", "The onsets share the error of HSE06's gap. In our tests on 150 semiconductors to which it gave 1 to 4 eV, HSE06 missed the measured gap by 0.3 eV on average, and was up to about 1 eV too narrow in ionic ones."], "caution": "The crystal's structure or ground state is in some doubt; see the notes after the results.", "values": {"refractive_index_at_long_wavelengths": 1.89, "electronic_permittivity": 3.59, "refractive_index_at_589_nm": 1.95, "refractive_index_at_589_nm_by_polarisation": {"along b": 1.75, "at 13° from c": 1.99, "at 32° from a": 2.1}, "birefringence_at_long_wavelengths": 0.376, "birefringence_at_589_nm": 0.352, "abbe_number": null, "onset_of_direct_absorption_at_1_per_μm_eV": 1.65, "onset_above_band_gap_eV": 0.0, "onset_of_direct_absorption_at_10_per_μm_eV": 3.77, "direct_absorption_at_589_nm_per_μm": 3.0, "efficiency_of_an_ideal_solar_cell_0.5_μm_thick_by_direct_absorption_percent": 23.6}, "structure": {"cell": {"a": 8.818, "b": 3.887, "c": 23.551, "beta": 109.1}, "sites": [["K", "4e", 0.0813, 0.0367, 0.1837], ["H", "4e", 0.4665, 0.7478, 0.7952], ["C", "4e", 0.2657, 0.5459, 0.8183], ["C", "4e", 0.3432, 0.0278, 0.6468], ["C", "4e", 0.3906, 0.1012, 0.372], ["C", "4e", 0.4473, 0.6089, 0.1137], ["C", "4e", 0.4942, 0.0804, 0.9739], ["O", "4e", 0.1236, 0.0341, 0.3113], ["O", "4e", 0.1994, 0.5474, 0.1285], ["O", "4e", 0.3074, 0.7413, 0.7827], ["O", "4e", 0.4041, 0.2262, 0.6931], ["S", "4e", 0.3091, 0.2027, 0.9217], ["S", "4e", 0.3377, 0.6848, 0.5472]], "relaxed_in": "r²SCAN+rVV10", "starting_structure": "a measured one from the Crystallography Open Database"}, "ground_state": {"method": "r²SCAN+rVV10", "program": "dft", "energy_above_hull_meV_per_atom": 195, "magnetic_order": "none"}, "notes_on_the_results": {"notes": ["Every transition is moved up by 0.66 eV, which makes the least direct gap 1.65 eV, as in HSE06. That is also its band gap.", "The transition across r²SCAN+rVV10's least direct gap, at Γ, is weak: its Kane energy 2|p|²/m is 0.07 eV, as a mean over polarisations. Several states lie at each end, and the Kane energy is summed over those at one end. The first transition at that point whose mean Kane energy is 1 eV or more lies 2.13 eV higher.", "Some polarisation reaches 1 per μm at 1.65 eV, and each has done so by 2.84 eV. But they don't all reach it at once until 3.75 eV.", "Up to 9 eV, the mean ε₂, smoothed by 0.1 eV, has 8 peaks, of which the lowest in energy and the most prominent are 0.69 at 1.8 eV, 4.4 at 4.2 eV, 2.7 at 5.3 eV and 4.4 at 8.6 eV.", "Light of 589 nm lies above the direct gap, so the index there is the real part of a complex one, which we haven't tested and which can change fast with the wavelength. The mean index doesn't rise from 656 nm to 486, where it is 1.93 and 1.88, so it has no Abbe number.", "Sunlight (AM1.5G) offers 24.0 mA/cm² above the band gap of 1.65 eV, of which a film 500 nm thick on a mirror, with no reflection at its front, absorbs 19.0. With only the radiative loss of a perfect absorber with that gap, a film's efficiency would be 23.6%.", "The remaining notes are on the crystal's structure and ground state.", "At its size, the gap in r²SCAN+rVV10 is typically 20 to 40% too narrow, by our tests, and can be under half the real one."]}, "run_times": {"this_property": ["HSE06 single point with band energies (52 atoms, 21 k-points, bands at 7 k-points): 44 s on 32 vCPUs (AMD EPYC).", "r²SCAN+rVV10 single point with independent-particle optics (52 atoms, 56 k-points, 28-point k-mesh for the optics, 292 bands, k·p interpolation between the k-points): 81 s on 16 vCPUs (Intel Xeon).", "r²SCAN+rVV10 single point with independent-particle optics (52 atoms, 56 k-points, 1 k-point for the optics, 67 empty bands): 47 s on 16 vCPUs (AMD EPYC).", "Together these used 58 vCPU-minutes."]}}